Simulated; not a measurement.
{"property": "capture of carriers at a defect's level", "host": "α-quartz SiO₂", "formula": "SiO2", "space_group": "P3_221", "defect": "Zr on a site of Si", "symbol": "Zr_Si", "level": "(0/-1)", "series": ["Capture at the levels of Zr_Si in α-quartz SiO₂", "Capture at the (0/-1) level of Zr_Si in α-quartz SiO₂, alone and with a neighbouring defect", "Capture at the (0/-1) level of defects on a site of Si in α-quartz SiO₂", "Capture at the (0/-1) level of Zr on a cation's site, in several hosts"], "method": "Every value is calculated by DFT, and not measured, in our plane-wave PAW DFT code. Each is under its method's name: the screened hybrid HSE06; DD-r²SCAN, which is r²SCAN with a share of 1/ε∞ = 0.417 of unscreened exact exchange; the middle-range hybrid HISS; or plain r²SCAN, whose gap is too narrow. The cell has 144 sites, on r²SCAN's lattice, with one mean-value k-point and smooth cutoffs centred on 510 eV (HSE06 and HISS) and 540 eV (DD-r²SCAN and r²SCAN). Each charge's start came from a search of many sites, shapes and spins in r²SCAN and HSE06, on an earlier build. HSE06 relaxed those starts. To find two states that a downhill path joins, one charge's structure is then given the other charge and relaxed. Each method relaxed both states at those spins, and followed each along the line through the minima, with closed shells kept unpolarised. Lower electronic states were searched for at both minima's structures, and not at the other points. The points take a looser SCF tolerance than the default, which moved a test's energy by under 0.2 meV. Where the carrier leaves its orbital on the defect, the difference of the two curves is extended as a straight line. Levels have Kumagai and Oba's correction (Phys. Rev. B 89, 195205), and count from that method's own band edges. The ions beyond the cell are added, as a second vibration that a point charge displaces, to the relaxation energies, Huang–Rhys factors, light, barriers and cross-sections. Cross-sections follow Alkauskas, Yan and Van de Walle (Phys. Rev. B 90, 075202), on each method's anharmonic curves. All take HSE06's electron–phonon coupling with the bands within 26 meV of the edge, uncorrected for the cell's charge, and a point charge's Sommerfeld factor at HSE06's harmonic mean mass. That analysis is by our own code. There is no spin–orbit coupling, dispersion term, vibrational entropy or narrowing of the gap by vibrations.", "lab_check": {"result": "This kind missed most of the marks that were set before it was compared with measurements. Only its levels passed. The figures are HSE06's, mostly for Si, Ge and GaN, and no gate oxide or silicon nitride was checked.", "levels": "Passed in HSE06 and DD-r²SCAN, and missed in the other two. 55 of 57 were found, and missed by 0.13 eV on average (10% of the gap), and by up to 0.67. DD-r²SCAN's missed by 0.13, HISS's by 0.18 and r²SCAN's by 0.28. Differences within a host missed by 0.14 eV, which is 90% of their mean size, though those over 0.2 eV had the right sign in 93% of pairs. The only three in oxides (Ga₂O₃ and ZnO) were all about 0.4 eV too shallow (34 to 71% of their depth). HSE06's gaps of GaN and AlN are 8% too narrow, and the other hybrids' 5 to 16% too wide. Oxides' gaps may be further off.", "relaxation_energies": "Missed. 20 were too large by 0.17 eV on average (53% of the measured mean), as an offset and not a factor, and the other hybrids' were larger still. In GaN about 0.07 eV of that comes from how the measured ones are defined. Changes within a host were good to 28%, and those over 0.1 eV had the right sign in 96% of pairs. Ten phonon energies were 37% too low, largely as they leave out the ions beyond the cell.", "light": "Missed. All 16 energies were too low, by 0.45 eV on average (17%; DD-r²SCAN's missed by 12% and HISS's by 11%) and by up to 1.3 in ZnO, though changes over 0.2 eV within a host all had the right sign. Ten widths in GaN were within 11% on average, but their order was unreliable.", "cross_sections": "Missed badly. 30 of 44 got a value. The 16 that release under three times their relaxation energy were off by a median factor of 10, and by up to 10⁵. The other 14 were off by a median factor of about 6,000, and by up to 10¹⁰ or more, nearly all too low, as were all 7 at attractive centres.", "barriers": "Missed. The cross-sections' own had a value for only 11, which missed by 0.02 eV on average, or as much as their size. Of the 16 classical barriers on the curves, 8 were under 0.1 eV, and the rest were 0.12 to 2.3 eV. So a high barrier or a small cross-section here doesn't show that the real capture is slow."}, "known_error": "A random sample, of 69 levels of 25 defects, was repeated in HSE06 in a cell about twice as large, at one k-point. In gaps over 2 eV the levels moved by 0.3% of the gap on average, the relaxation energies by 1.5% of their mean and the barriers by 5% of theirs. In narrower gaps those were 1.3%, 7% and 27%, the last mostly in a few cases. Cross-sections typically moved under twofold, but at worst by over 10⁵ (in Ge). By the later, fuller set of those repeats, about one in nine distances between the minima, and one in seven Huang–Rhys factors, moved by 10% or more. Searching 26 crossings in all coordinates changed their barriers by about 20% of their mean, and lowered 5 by over 0.1 eV. In a small cell, VASP's HSE06 repeated 172 sums of the two relaxation energies to 0.3% of their mean in the wider gaps, and to 0.5% in the narrower. In one more it ended in another electronic state, and was 55% higher. A barrier that rests on an extended curve is rough. Searching 61 defects again, with three times the random moves, found a lower state at 7 of their 183 stable charges (4%).", "definitions": "Q is the mass-weighted distance along the straight line from the higher charge's minimum (x = 0) to the lower's (x = 1). A charge's relaxation energy is its energy at the other's structure above its own minimum. Its phonon energy is from the cell's curvature along Q about that minimum, and its Huang–Rhys factor counts the phonons in its relaxation. A barrier on the curves is the least classical energy at which the two states meet, with the carrier at its band's edge. Tunnelling or a crossing off the line can make a real activation energy far lower, and a repulsive centre's field adds to it. Marcus's is (released − λ)²/4λ, for the mean relaxation energy λ, where the two are within twofold. A capture is inverted if it releases more than the final charge's relaxation energy. Light's energies are vertical ones, between the level and that band's edge. They're given where they lie in the gap and both charges keep the carrier on the defect, and don't show that it glows. A width is at half height, for a Gaussian. It takes one vibration along the line for all those in the cell, and so is narrower than they would give wherever soft and stiff ones both take part. A cross-section is for direct capture by many phonons alone, into one final structure, and is the coefficient over √(3kT/m), with the density-of-states mass. It leaves out capture through excited or hydrogen-like states, other vibrations, Auger capture and light, so a real one can be far larger. The carrier is taken to be in its band, though many oxides trap holes by themselves. A host's atom between the sites, with an empty site beside it, has sometimes just swung aside by about 1 Å, with its bonds whole. A small v is a vacancy.", "notes_with_values_in_HSE06_unless_they_name_another_method": ["Some of these results are doubtful; see the notes after them."], "band_gap_eV": {"HSE06": 7.82, "DD-r²SCAN": 10.58, "HISS": 8.97, "r²SCAN": 6.61}, "level_above_valence_band_eV": {"HSE06": 7.51, "DD-r²SCAN": 9.2, "HISS": 8.24, "r²SCAN": 6.54}, "distance_between_the_minima_u½Å": {"HSE06": 4.61, "DD-r²SCAN": 4.79, "HISS": 4.69, "r²SCAN": 4.63}, "longest_move_of_an_atom_Å": {"HSE06": 0.52, "DD-r²SCAN": 0.54, "HISS": 0.53, "r²SCAN": 0.53}, "part_of_each_relaxation_energy_from_ions_beyond_the_cell_eV": 0.33, "states": [{"charge": 0, "net_spin_μB": 0, "structure_in_HSE06": "One Zr lies on a 4-fold site of Si, with 4 O at 1.92 to 1.93 Å.", "relaxation_energy_eV": {"HSE06": 1.62, "DD-r²SCAN": 1.74, "HISS": 1.69, "r²SCAN": 1.58}, "phonon_energy_meV": {"HSE06": 23, "DD-r²SCAN": 23, "HISS": 23, "r²SCAN": 22}, "Huang_Rhys_factor": {"HSE06": 59.0, "DD-r²SCAN": 64.0, "HISS": 62.0, "r²SCAN": 58.0}}, {"charge": -1, "net_spin_μB": 1, "structure_in_HSE06": "One Zr lies on a 4-fold site of Si, with 4 O at 2.01 to 2.02 Å.", "relaxation_is_a_rough_one_from_an_extended_curve_in": "HSE06, DD-r²SCAN, HISS and r²SCAN", "relaxation_energy_eV": {"HSE06": 1.59, "DD-r²SCAN": 1.88, "HISS": 1.75, "r²SCAN": 1.58}, "phonon_energy_meV": {"HSE06": 26, "DD-r²SCAN": 27, "HISS": 27, "r²SCAN": 26}, "Huang_Rhys_factor": {"HSE06": 50.0, "DD-r²SCAN": 60.0, "HISS": 55.0, "r²SCAN": 51.0}}], "electron_capture": {"reaction": "Zr_Si(0) + e⁻ → Zr_Si(-1)", "centre": "neutral", "energy_released_eV": {"HSE06": 0.32, "DD-r²SCAN": 1.38, "HISS": 0.73, "r²SCAN": 0.06}, "barrier_rests_on_an_extended_curve_in": "DD-r²SCAN and r²SCAN", "barrier_on_the_curves_eV": {"DD-r²SCAN": 0.04}, "Marcus's_barrier_eV": {"HSE06": 0.26, "DD-r²SCAN": 0.03, "HISS": 0.14, "r²SCAN": 0.36}, "absorbed_light_that_frees_the_carrier_eV": {"HSE06": 1.94, "DD-r²SCAN": 3.12, "HISS": 2.43, "r²SCAN": 1.64}, "direct_multiphonon_cross_section_at_300_K_cm²": {"HSE06": 4.2e-18, "DD-r²SCAN": 4.9e-14, "HISS": 3.5e-16, "r²SCAN": 1.1e-19}, "its_range_among_the_hybrids_in_decades": 4.1, "in_HSE06": {"coupling_eV_per_u½Å": 0.079, "coupling_taken_at": "Zr_Si(-1)", "Sommerfeld_factor_at_300_K": 1.0, "coefficient_at_300_K_cm³_per_s": 7.1e-11, "cross_section_cm²": {"150 K": 7.6e-21, "450 K": 5.1e-17}, "its_activation_energy_near_300_K_eV": 0.19}}, "hole_capture": {"reaction": "Zr_Si(-1) + h⁺ → Zr_Si(0)", "centre": "attractive", "energy_released_eV": {"HSE06": 7.51, "DD-r²SCAN": 9.2, "HISS": 8.24, "r²SCAN": 6.54}, "barrier_on_the_curves_eV": {"HSE06": "over 2.5", "DD-r²SCAN": "over 2.5", "HISS": "over 2.5", "r²SCAN": "over 2.5"}, "Marcus's_barrier_eV": {"HSE06": "over 2.5", "DD-r²SCAN": "over 2.5", "HISS": "over 2.5", "r²SCAN": "over 2.5"}, "emitted_light_eV": {"HSE06": 5.88, "DD-r²SCAN": 7.46, "HISS": 6.55, "r²SCAN": 4.97}, "its_width_at_0_K_eV": {"HSE06": 0.61, "DD-r²SCAN": 0.62, "HISS": 0.62, "r²SCAN": 0.61}, "doubts_on_the_cross_section": "In HSE06 the capture releases over three times its relaxation energy, where one vibration gives far too little, and other routes usually take over. An attractive centre often captures much faster through its hydrogen-like states.", "direct_multiphonon_cross_section_at_300_K_cm²": {"HSE06": "under 1e-24", "DD-r²SCAN": "under 1e-24", "HISS": "under 1e-24", "r²SCAN": "under 1e-24"}, "in_HSE06": {"coupling_eV_per_u½Å": 0.017, "coupling_taken_at": "Zr_Si(-1)", "Sommerfeld_factor_at_300_K": 63.0}}, "agreement_between_methods": {"the_level_lies": {"in the gap's upper half": "HSE06, DD-r²SCAN, HISS and r²SCAN"}, "the_lower_barrier_on_the_curves_is": {"the electron's": "HSE06, DD-r²SCAN, HISS and r²SCAN"}, "the_electron's_capture_is": {"not inverted": "HSE06, DD-r²SCAN, HISS and r²SCAN"}, "the_hole's_capture_is": {"inverted": "HSE06, DD-r²SCAN, HISS and r²SCAN"}, "range_of_λ_among_the_hybrids_as_percent_of_its_mean": 12}, "atoms_in_HSE06": {"orbital_that_takes_the_carrier": "By Löwdin's projections at x = 0.4 and one k-point, which can make like atoms differ, it has 70% on Zr1 (mostly d), and 7% on the half of the atoms that is furthest from the defect.", "bonds_and_near_distances_that_change_most_Å_from_0_to_-1": ["O3–Zr1 1.930 → 2.018", "O4–Zr1 1.930 → 2.017", "O1–Zr1 1.923 → 2.005", "O2–Zr1 1.925 → 2.007", "O2–Si1 1.602 → 1.576", "O1–Si2 1.601 → 1.576"], "columns": "atom | place at x = 0, in Å from the defect's middle | move to x = 1, in Å | moments at x = 0 and 1, in μB | Bader charges likewise", "nearest_atoms": ["Zr1 | 0.00 0.00 0.00 | 0.03 0.00 0.03 | 0.00 0.68 | 2.70 2.21", "O1 | -1.07 1.41 0.75 | -0.21 -0.33 0.35 | 0.00 0.04 | -1.50 -1.56", "O2 | -1.12 -1.39 -0.72 | -0.20 0.29 -0.26 | 0.00 0.04 | -1.50 -1.56", "O3 | 1.17 -0.68 1.38 | 0.23 0.19 0.05 | 0.00 0.04 | -1.50 -1.56", "O4 | 1.16 0.66 -1.40 | 0.17 -0.17 -0.03 | 0.00 0.03 | -1.50 -1.56", "Si1 | -0.93 -2.47 -1.90 | -0.06 0.15 -0.03 | 0.00 0.01 | 3.34 3.33", "Si2 | -0.91 2.49 1.92 | -0.04 -0.15 0.06 | 0.00 0.01 | 3.34 3.33"]}, "curves_in_HSE06": {"columns": "x | Q in u½Å | the cell's energy in eV above its own minimum, of Zr_Si(0) | of Zr_Si(-1). Brackets mark a point that the curve leaves out, as one charge's electrons are changing their state there or before it, and a dash one that wasn't obtained.", "points": ["-1.25 | -5.78 | 2.628 | (3.377)", "-0.95 | -4.40 | 1.427 | (2.231)", "-0.65 | -3.00 | 0.624 | (1.467)", "-0.33 | -1.52 | 0.151 | (1.024)", "0.00 | 0.00 | 0.000 | (0.874)", "0.20 | 0.92 | 0.052 | (0.756)", "0.40 | 1.84 | 0.205 | 0.518", "0.60 | 2.76 | 0.459 | 0.256", "0.80 | 3.69 | 0.818 | 0.068", "1.00 | 4.61 | 1.292 | 0.000", "1.29 | 5.95 | 2.208 | 0.161", "1.56 | 7.17 | 3.305 | 0.618", "1.82 | 8.40 | 4.697 | 1.414", "2.10 | 9.66 | 6.449 | 2.611"]}, "host_crystal": {"primitive_cell_Å": ["4.9192 0.0000 0.0000", "-2.4596 4.2602 0.0000", "0.0000 0.0000 5.4160"], "supercell_matrix": [[-2, 1, 0], [-2, -3, 0], [2, 1, 2]], "nearest_image_Å": 13, "means_over_directions_in_r²SCAN": {"optical_permittivity": 2.4, "static_permittivity": 4.5, "mean_longitudinal_optical_phonon_meV": 124}, "masses_of_one_band_and_valley_in_HSE06": {"electron": {"density_of_states": 0.49, "harmonic_mean": 0.49}, "hole": {"density_of_states": 4.2, "harmonic_mean": 3.0}}}, "notes_on_the_results": {"notes_with_values_in_HSE06_unless_they_name_another_method": ["The search for starts, in HSE06 or r²SCAN, met a state well under its own lowest Zr_Si(-1), at this charge or another, in which the host had rearranged further or another defect had formed. That state wasn't taken as a start.", "A level that involves a strongly relaxed state can depend on the cell. "]}, "run_times": ["HSE06 relaxation and search for lower electronic states in our DFT code, 3 runs (144 atoms): 18 to 21 s each on one H200.", "HSE06 in our DFT code: both charges' relaxations, the points of both curves, and the searches for lower electronic states (144 atoms): 150 s on one H200.", "HSE06 relaxation of the perfect supercell, and band edges in the primitive cell, in our DFT code (144 atoms): 15 s on one H200.", "HSE06 electron–phonon couplings with the band edges in our DFT code (144 atoms): 70 s on one H200.", "DD-r²SCAN in our DFT code: both charges' relaxations, the points of both curves, and the searches for lower electronic states (144 atoms): 219 s on one H200.", "DD-r²SCAN relaxation of the perfect supercell, and band edges in the primitive cell, in our DFT code (144 atoms): 14 s on one H200.", "HISS in our DFT code: both charges' relaxations, the points of both curves, and the searches for lower electronic states (144 atoms): 192 s on one H200.", "HISS relaxation of the perfect supercell, and band edges in the primitive cell, in our DFT code (144 atoms): 24 s on one H200.", "r²SCAN in our DFT code: both charges' relaxations, the points of both curves, and the searches for lower electronic states (144 atoms): 323 s on 32 vCPUs (AMD EPYC).", "r²SCAN relaxation of the perfect supercell, and band edges in the primitive cell, in our DFT code (144 atoms): 10 s on 32 vCPUs (AMD EPYC)."]}